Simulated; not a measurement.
{"formula": "In3CrF6", "space_group": "R-3", "property": "orbital make-up of the electronic states", "method": {"name": "r²SCAN+U (U = 1 eV on Cr), with Löwdin's projections of the states", "program": "our DFT code", "known_error": "In our tests on eleven compounds of Cr to Ni, VASP's U, which acts on other orbitals than our DFT code's, gave the d states 1 to 9 points more of the valence edge, in one made the lowest empty state another band's, and moved the d states' centre up by up to 0.4 eV and the anion's p down by up to 0.6 in the five where those were compared, while another choice of orbitals often changes a share by 10 to 60% of itself."}, "notes": ["Our DFT code projects the states on free atoms' orbitals, made orthogonal by Löwdin's method, and our own script averages over energy, so counts and shares are approximate.", "A shell's centre is the mean energy of the middle 80% of its filled states, over all its element's atoms, and its marks are the means around their 10% and 90% points. Its count includes its share of the bonds, so a formally empty shell has one too.", "What a shell has below the lowest energy that is counted, as in the 2s bands of N, O and F, is left out, so its count can be short.", "Energies are from the valence-band top, and states are counted down to −12 eV, or −17 for In 5s. A shell may have gaps between its marks, so its centre is a mean and needn't be a level. Weight in a distant band can pull a mark far out, and the centre too.", "The U lowers the filled states of the shell that it acts on and raises the empty ones, so these figures depend on its size.", "The shares of the highest filled and the lowest empty state are means over any states that are degenerate with them. Those within 0.3 eV can differ, since a flatter band nearby can outweigh that state.", "The rest of the states lies in shells that aren't named, such as most elements' outer s, or in no orbital, as between the atoms. Most metals' empty p shells aren't projected on, so their neighbours' counts and shares take in part of that weight.", "These states are calculated without spin–orbit coupling, which would split In 5p.", "The remaining notes are on the crystal's structure and ground state.", "In our tests on five chlorides and bromides, the gap in r²SCAN with a U was up to 1.5 eV too narrow. We have tested no fluoride, whose gap may be several eV too narrow.", "r²SCAN+U can choose the wrong magnetic order, or give one to a crystal that really has none."], "caution": "The crystal's structure or ground state is in some doubt; see the notes after the results.", "structure": {"cell": {"a": 8.914, "c": 14.353}, "sites": [["In", "18f", 0.0294, 0.2395, 0.2502], ["Cr", "3a", 0, 0, 0], ["Cr", "3b", 0, 0, 0.5], ["F", "18f", 0.0898, 0.2071, 0.5738], ["F", "18f", 0.0991, 0.8951, 0.9223]], "relaxed_in": "r²SCAN+U (U = 1 eV on Cr)", "starting_structure": "a calculated one from the Alexandria database"}, "values": {"filled_shells": {"In 5s": {"electrons_per_atom": 1.6, "centre_eV": -2.65, "lower_mark_eV": -7.0, "upper_mark_eV": -0.3}, "In 5p": {"electrons_per_atom": 0.7, "centre_eV": -4.03, "lower_mark_eV": -6.8, "upper_mark_eV": -1.0}, "Cr 3d": {"electrons_per_atom": 3.9, "centre_eV": -3.73, "lower_mark_eV": -6.8, "upper_mark_eV": -1.7}, "F 2p": {"electrons_per_atom": 5.6, "centre_eV": -5.43, "lower_mark_eV": -6.9, "upper_mark_eV": -3.9}}, "shares_within_0.3_eV_of_the_valence_band_top_percent": {"In 5s": 75, "F 2p": 14, "In 5p": 7, "Cr 3d": 3, "the rest": 2}, "shares_within_0.3_eV_of_the_conduction_band_bottom_percent": {"Cr 3d": 49, "In 5p": 29, "F 2p": 8, "In 5s": 5, "the rest": 9}, "shares_of_the_highest_filled_state_percent": {"In 5s": 79, "F 2p": 16, "In 5p": 4, "the rest": 1}, "shares_of_the_lowest_empty_state_percent": {"Cr 3d": 52, "In 5p": 30, "F 2p": 5, "In 5s": 3, "the rest": 10}, "other_spins_edge_below_the_valence_band_top_eV": 0.01, "other_spins_edge_above_the_conduction_band_bottom_eV": 0.49, "top_and_bottom_have_opposite_spins": true}, "ground_state": {"method": "r²SCAN+U", "program": "our DFT code", "energy_above_hull_meV_per_atom": 20, "magnetic_order": "ferromagnetic", "kind_of_order_is_decided_in_this_method": false}, "notes_on_the_results": {"notes": ["The remaining notes are on the crystal's structure and ground state.", "The magnetic order is undecided, since the lowest states are too close to rank with confidence.", "The gap depends on the order: in r²SCAN+U and on the same k-points, another state, with opposed spins and no net moment, has a gap that is 0.18 eV wider."]}, "run_times": {"this_property": ["Our DFT code, r²SCAN+U single point with density of states (20 atoms, 4×4×4 k-mesh, 8×8×8 k-mesh for the density of states, spin-polarised): 47 s on 16 vCPUs (AMD EPYC)."]}}